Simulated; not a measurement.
{"formula": "Li2PuSe3", "space_group": "C2/m", "property": "electric field gradients and quadrupole couplings", "method": {"name": "r²SCAN", "program": "dft", "known_error": "In our tests on 74 crystals, none a known magnet or with a U, 83 quadrupole couplings lay typically 10% from the measured ones, but small ones can be far off, and in four salts with nearly degenerate d orbitals Fe's Mössbauer splittings were mostly 1.6 to 3 times too large."}, "notes": ["The gradients are for atoms at rest. Vzz is the tensor's principal value of largest size. A coupling is the size of eQVzz/h, for the isotope's tabulated quadrupole moment Q (Stone, IAEA, INDC(NDS)-0833, 2021). A site's number counts its element's sites in the structure's order.", "Spin–orbit coupling is left out, which can move the gradients at and beside Pu. In our tests it moved some heavy elements' by next to nothing, and Bi's in Bi₂Se₃ by over half.", "The gradients are those of the magnetic state, whose order, uneven filling of the orbitals or slight distortion can give a site a gradient or an asymmetry that the structure's symmetry forbids. Where it makes a site's atoms differ, the largest is given. An NQR line leaves out the hyperfine field of that order, which would split it.", "The remaining notes are on the crystal's structure and ground state.", "A partly filled 5f shell has several states in r²SCAN, and a calculation can end in one that is up to 0.1 eV per atom above the lowest, with another gap and another ranking of the magnetic orders.", "r²SCAN puts the filled 5f levels of plutonium too high and the empty ones too low, so the real gap may be much wider than r²SCAN's.", "r²SCAN can choose the wrong magnetic order, or give one to a crystal that really has none."], "caution": "The crystal's structure or ground state is in some doubt; see the notes after the results.", "values": {"sites": {"Li1": {"Vzz_1e21_V_per_m2": -0.066, "asymmetry": 0.15, "Vzz_axis": "towards a neighbouring Se", "isotope": "7Li", "quadrupole_coupling_size_MHz": 0.063, "highest_NQR_line_MHz": 0.032}, "Li2": {"Vzz_1e21_V_per_m2": 0.014, "asymmetry": 0.18, "Vzz_axis": "at 52° to its shortest bond (to Se)", "isotope": "7Li", "quadrupole_coupling_size_MHz": 0.014, "highest_NQR_line_MHz": 0.007}, "Li3": {"Vzz_1e21_V_per_m2": 0.018, "asymmetry": 0.15, "Vzz_axis": "towards a neighbouring Se", "isotope": "7Li", "quadrupole_coupling_size_MHz": 0.017, "highest_NQR_line_MHz": 0.009}, "Pu": {"Vzz_1e21_V_per_m2": null}, "Se1": {"Vzz_1e21_V_per_m2": 2.9, "asymmetry": 0.05}, "Se2": {"Vzz_1e21_V_per_m2": -1.58, "asymmetry": 0.57}}}, "structure": {"cell": {"a": 6.971, "b": 12.252, "c": 6.809, "beta": 110.22}, "sites": [["Li", "2a", 0, 0, 0], ["Li", "2d", 0, 0.5, 0.5], ["Li", "4g", 0, 0.3309, 0], ["Pu", "4h", 0, 0.166, 0.5], ["Se", "4i", 0.2424, 0, 0.7531], ["Se", "8j", 0.2488, 0.17, 0.2519]], "relaxed_in": "r²SCAN", "starting_structure": "a calculated one from the Open Quantum Materials Database"}, "ground_state": {"method": "r²SCAN", "program": "dft", "energy_above_hull_meV_per_atom": 18, "magnetic_order": "antiferromagnetic", "kind_of_order_is_decided_in_this_method": false}, "notes_on_the_results": {"notes": ["In 10²¹ V/m², Vzz comes out as −12.4 (asymmetry 0.66) at Pu. That isn't given as a value, since the f shell may be partly filled, and this calculation can't be relied on for which of its orbitals are filled.", "The remaining notes are on the crystal's structure and ground state.", "The ground state's moments on plutonium are the spins alone, without the orbital moments that spin–orbit coupling brings. The real moments on plutonium, and their order, may be quite different, or they may vanish.", "The magnetic order is undecided, since the lowest states are too close to rank with confidence.", "The gap depends on the order: in r²SCAN and on the same k-points, another state, with a net moment of 4.0 μB per formula unit, has a gap that is 0.17 eV narrower.", "The ground state's band edges weren't searched for again with spin–orbit coupling, so its gap with that may be too wide."]}, "run_times": {"this_property": ["r²SCAN single point with electric field gradients (24 atoms, 96 k-points, spin-polarised): 41 s on 16 vCPUs (AMD EPYC)."]}}